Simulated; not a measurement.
{"formula": "Y2IrZn16", "space_group": "R3m", "property": "Bader charges", "method": {"name": "r²SCAN, with Bader's analysis of the density", "program": "our DFT code", "known_error": "In our tests on over 100 crystals, our DFT code's and VASP's mean charges of an element differed by 0.01 e in the median, and by about 0.3 e at most, in perchlorates, where our DFT code's match a calculation with all the electrons."}, "notes": ["Sites are numbered by element in the order of the structure's list, and are given only where an element's atoms differ by 0.05 e or more.", "A Bader charge is not an oxidation state: in a salt it's usually smaller, and in an alloy it also counts how the atoms share the space.", "Our own script averages the atoms' charges, and gives any maximum of the density on a bond between two like atoms of a non-metal or metalloid to those atoms.", "Electrons between the atoms, as in an electride, count as an atom's unless the density has a maximum there.", "The values leave out spin–orbit coupling."], "values": {"mean_charges_e": {"Y": 1.66, "Ir": -1.23, "Zn": -0.13}, "charges_of_unlike_sites_e": {"Zn1": 0.04, "Zn2": -0.06, "Zn3": -0.12, "Zn4": -0.24, "Zn5": -0.14}, "mean_basin_volumes_Å3": {"Y": 16.3, "Ir": 21.2, "Zn": 15.0}}, "structure": {"cell": {"a": 8.854, "c": 12.953}, "sites": [["Y", "3a", 0, 0, 0], ["Y", "3a", 0, 0, 0.3319], ["Ir", "3a", 0, 0, 0.5609], ["Zn", "3a", 0, 0, 0.762], ["Zn", "9b", 0.1642, 0.8358, 0.4931], ["Zn", "9b", 0.1653, 0.8347, 0.1457], ["Zn", "9b", 0.1721, 0.8279, 0.8432], ["Zn", "18c", 0.0455, 0.3784, 0.3256]], "relaxed_in": "r²SCAN", "starting_structure": "a calculated one from the Alexandria database"}, "ground_state": {"method": "r²SCAN", "program": "our DFT code", "energy_above_hull_meV_per_atom": 14, "magnetic_order": "none"}, "run_times": {"this_property": ["Our DFT code, r²SCAN single point with Bader charges (19 atoms, 400 k-points): 73 s on 16 vCPUs (Intel Xeon)."]}}